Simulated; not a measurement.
{"formula": "WO3", "space_group": "Pbcm", "property": "surface energy and band edges", "of": {"face": "(0 1 0)", "termination": "half a plane of O, with half a plane of O at 0.15 Å and W at 1.76 Å beneath it as cut"}, "method": {"name": "r²SCAN on a slab, with HSE06 for the band edges that are marked so", "program": "dft", "known_error": "In our tests on ten faces, ionisation energies were on average 0.4 eV off in HSE06 and 0.8 in r²SCAN, and up to 1.1 and 1.7 too low (MgO), and seven faces' affinities 0.3 and 0.4 eV off on average, and up to 0.9 and 1.2; the surface energy is untested."}, "notes": ["The band edges are the crystal's own, and leave out the face's states in the gap.", "The cut isn't flat, but goes round some atoms.", "The cut breaks 6.9 W–O (1.77 to 2.11 Å) bonds per nm², for the two new faces together.", "The slab is bare and stoichiometric. A learned potential (PET-OMat) chose its cut and starting positions, from which r²SCAN relaxed it, with its middle held. A reconstruction may have been missed.", "The values leave out spin–orbit coupling.", "The remaining notes are on the crystal's structure and ground state.", "A real form can lie above another if it is made at high pressure or temperature. DFT can also misrank two forms, as r²SCAN puts rutile above anatase, and hcp Co above bcc.", "The gap in r²SCAN is typically 20 to 30% too narrow, by our tests."], "caution": "Some of these results are doubtful; see the notes after them.", "structure": {"cell": {"a": 3.874, "b": 7.728, "c": 7.461}, "sites": [["W", "4d", 0.0495, 0.2182, 0.25], ["O", "4c", 0.9957, 0.25, 0], ["O", "4d", 0.005, 0.9905, 0.25], ["O", "4d", 0.4958, 0.7374, 0.25]], "relaxed_in": "r²SCAN", "starting_structure": "a calculated one from the Materials Project", "slab": {"atoms": 96, "thickness_A": 23.2, "surface_cell": {"a": 7.46, "b": 7.75, "gamma": 90.0}}}, "values": {"surface_energy_J_per_m2": null, "ionisation_energy_eV": 7.95, "electron_affinity_eV": 6.06, "ionisation_energy_hse06_eV": 8.71, "electron_affinity_hse06_eV": 5.94, "gap_at_face_eV": 1.73, "filled_surface_states_above_valence_top_eV": 0.17, "tensile_surface_stress_averaged_over_directions_N_per_m": 1.3, "outer_atoms_move_out_from_slab_middle_A": {"O": 0.14}}, "measured": ["Measured on WO3 (P21/c): electron affinity 6.4 eV."], "ground_state": {"method": "r²SCAN", "program": "dft", "energy_above_hull_meV_per_atom": 7, "magnetic_order": "none"}, "notes_on_the_results": {"notes": ["Relaxed in a learned potential, the crystal would itself distort in this face's cell. That may have lowered the surface energy by up to 0.12 J/m², so it isn't given as a value. The slab's free planes may have distorted too, so its other values are less sure.", "The surface energy isn't converged with thickness: a thinner slab gives 1.18 J/m².", "Another cut of this face, which the learned potential puts about as low or lower, wasn't calculated to the end or failed a check.", "The remaining notes are on the crystal's structure and ground state.", "The crystal's relaxation began in space group P2_1/c with 16 atoms in the primitive cell, and ended within 0.03 Å of the higher symmetry of space group Pbcm.", "The crystal lies 7 meV per atom above another structure of this formula, a measured one (COD 2106293) in space group P-1."]}, "run_times": {"this_property": ["The learned potential PET-OMat, first guess at the structure, which DFT may not use (16 atoms): 10 s on 4 vCPUs (AMD EPYC).", "The learned potential PET-OMat, screening and relaxations of candidate slabs, 4 runs (at most 128 atoms): from 2.6 min (1 face) to 9.3 min (12 faces) on 16 vCPUs (AMD EPYC), summing to 19 min.", "r²SCAN relaxation in a fixed cell, 8 runs (cell with vacuum): from 21 s (32 atoms, 15 k-points, 7 steps) to 1.7 min (96 atoms, 6 k-points, 8 steps) on 16 vCPUs, summing to 6.8 min.", "r²SCAN single point, 10 runs (cell with vacuum): from 9 s (32 atoms, 18 k-points) to 44 s (96 atoms, 9 k-points) on 16 vCPUs, summing to 4.3 min.", "r²SCAN single point, 5 runs: from 9 s (16 atoms, 63 k-points) to 23 s (32 atoms, 8 k-points, cell with vacuum) on 4 vCPUs (AMD EPYC), summing to 76 s.", "r²SCAN single point with band energies, 4 runs (cell with vacuum): from 46 s (48 atoms, 18 k-points, bands at 35 k-points) to 86 s (96 atoms, 9 k-points, bands at 16 k-points) on 16 vCPUs (AMD EPYC), summing to 4.5 min.", "r²SCAN single point with band energies, 2 runs (16 atoms, bands at 1 k-point): 7 s (54 k-points) and 8 s (45 k-points) on 4 vCPUs (AMD EPYC).", "HSE06 single point (16 atoms, 54 k-points): 20 s on 16 vCPUs (AMD EPYC).", "HSE06 single point, 3 runs (cell with vacuum): from 4.5 min (32 atoms, 8 k-points) to 22 min (64 atoms, 4 k-points) on 16 vCPUs, summing to 44 min.", "Together these used 21 vCPU-hours.", "These runs were for 4 cuts of its faces together."]}}